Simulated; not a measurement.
{"formula": "ZrTiCr2Fe2", "space_group": "Cm", "property": "electric field gradients and quadrupole couplings", "method": {"name": "r²SCAN", "program": "dft", "known_error": "In our tests on 74 crystals, none a known magnet or with a U, 83 quadrupole couplings lay typically 10% from the measured ones, but small ones can be far off, and in four salts with nearly degenerate d orbitals Fe's Mössbauer splittings were mostly 1.6 to 3 times too large."}, "notes": ["The gradients are for atoms at rest. Vzz is the tensor's principal value of largest size. A coupling is the size of eQVzz/h, for the isotope's tabulated quadrupole moment Q (Stone, IAEA, INDC(NDS)-0833, 2021). A site's number counts its element's sites in the structure's order.", "The gradients are those of the magnetic state, whose order, uneven filling of the orbitals or slight distortion can give a site a gradient or an asymmetry that the structure's symmetry forbids. Where it makes a site's atoms differ, the largest is given. An NQR line leaves out the hyperfine field of that order, which would split it.", "The remaining notes are on the crystal's structure and ground state.", "r²SCAN puts the magnetic metals Cr, Fe and Co too low in energy beside many of their compounds, so one that has been made can seem unstable, most of all where that element is among its competing phases.", "r²SCAN can give a metal moments that are too large, or that the real one lacks, and can choose the wrong order."], "caution": "Some of these results are doubtful; see the notes after them.", "structure": {"cell": {"a": 8.68, "b": 4.983, "c": 7.918, "beta": 89.41}, "sites": [["Zr", "2a", 0, 0, 0], ["Zr", "2a", 0.3344, 0, 0.8672], ["Ti", "2a", -0.0015, 0, 0.3773], ["Ti", "2a", 0.3318, 0, 0.4882], ["Cr", "2a", 0.6668, 0, 0.9225], ["Cr", "2a", 0.6647, 0, 0.4384], ["Cr", "4b", 0.0807, 0.2406, 0.6671], ["Fe", "2a", 0.497, 0, 0.1917], ["Fe", "2a", 0.8346, 0, 0.6701], ["Fe", "4b", 0.2495, 0.247, 0.1916]], "relaxed_in": "r²SCAN", "starting_structure": "a calculated one from the Alexandria database"}, "values": {"sites": {"Zr1": {"Vzz_1e21_V_per_m2": 0.43, "asymmetry": 0.97, "isotope": "91Zr", "quadrupole_coupling_size_MHz": 1.83, "highest_NQR_line_MHz": 0.486}, "Zr2": {"Vzz_1e21_V_per_m2": 1.25, "asymmetry": 0.78, "isotope": "91Zr", "quadrupole_coupling_size_MHz": 5.32, "highest_NQR_line_MHz": 1.46}, "Ti1": {"Vzz_1e21_V_per_m2": -1.16, "asymmetry": 0.09, "Vzz_axis": "towards a neighbouring Zr", "isotope": "49Ti", "quadrupole_coupling_size_MHz": 6.94, "highest_NQR_line_MHz": 1.49}, "Ti2": {"Vzz_1e21_V_per_m2": 0.85, "asymmetry": 0.6, "Vzz_axis": "along b", "isotope": "49Ti", "quadrupole_coupling_size_MHz": 5.11, "highest_NQR_line_MHz": 1.05}, "Cr1": {"Vzz_1e21_V_per_m2": -2.46, "asymmetry": 0.16, "isotope": "53Cr", "quadrupole_coupling_size_MHz": 8.93, "highest_NQR_line_MHz": 4.48}, "Cr2": {"Vzz_1e21_V_per_m2": -1.84, "asymmetry": 0.05, "isotope": "53Cr", "quadrupole_coupling_size_MHz": 6.68, "highest_NQR_line_MHz": 3.34}, "Cr3": {"Vzz_1e21_V_per_m2": -1.72, "asymmetry": 0.88, "isotope": "53Cr", "quadrupole_coupling_size_MHz": 6.22, "highest_NQR_line_MHz": 3.49}, "Fe1": {"Vzz_1e21_V_per_m2": -4.23, "asymmetry": 0.06}, "Fe2": {"Vzz_1e21_V_per_m2": -3.55, "asymmetry": 0.52}, "Fe3": {"Vzz_1e21_V_per_m2": -4.47, "asymmetry": 0.2}}}, "ground_state": {"method": "r²SCAN", "program": "dft", "energy_above_hull_meV_per_atom": 147, "magnetic_order": "antiferromagnetic"}, "notes_on_the_results": {"notes": ["At Zr1, Zr2, Cr1, Cr2, Cr3, Fe1, Fe2 and Fe3, a coarser mesh of k-points may change the gradient by up to a quarter, or by 0.04 × 10²¹ V/m² where it is small.", "Where the asymmetry is near 1, Vzz's sign and axis say little."]}, "run_times": {"this_property": ["r²SCAN single point with electric field gradients, 2 runs (24 atoms, spin-polarised): 2.2 min (300 k-points) and 6.6 min (540 k-points) on 16 vCPUs (AMD EPYC)."]}}